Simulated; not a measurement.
{"formula": "TaVMo6", "space_group": "Cmmm", "property": "optical response and colour of a metal", "method": {"name": "r²SCAN", "program": "dft", "known_error": "In our tests on 21 metals, its reflectance near 633 nm missed the measured one by 4 percentage points in the median, but by 19 to 28 in copper, TiN and AuAl₂, and in an earlier test by 38 in VN."}, "notes": ["The spectrum is that of independent particles, without local fields or spin–orbit coupling. The free electrons' damping isn't calculated, but taken as 0.1 eV. The transitions between bands are smeared by 0.1 eV, and their lifetimes, which would smooth peaks and dips, are left out.", "A reflectance is a flat surface's at normal incidence, and the colour is that of its mirror reflection in daylight. They and ε are means over polarisations. The film is free-standing and has that mean ε, and the sunlight is AM1.5G. The sphere is far smaller than the wavelength, and a value for a range is a mean over photon energy.", "The lowest plasmon is taken as the first energy at which ε₁ rises through zero with an ε₂ under 2, or under 5 if that zero is sharp. The strongest peak of energy loss can lie far higher. Over 8 eV ε₁ often grazes zero, so the plasmon can be many eV wide, and another zero could have counted. Its energy hasn't been tested against measurement."], "structure": {"cell": {"a": 6.297, "b": 8.909, "c": 4.443}, "sites": [["Ta", "2a", 0, 0, 0], ["V", "2b", 0.5, 0, 0], ["Mo", "4e", 0.25, 0.25, 0], ["Mo", "4h", 0.2554, 0, 0.5], ["Mo", "4j", 0, 0.2509, 0.5]], "relaxed_in": "r²SCAN", "starting_structure": "a calculated one from the Alexandria database"}, "values": {"unscreened_plasma_energy_of_free_electrons_eV": 7.05, "least_unscreened_plasma_energy_over_polarisations_eV": 6.82, "polarisation_of_plasmon_and_onset": "none, as they are those of the mean ε", "lowest_plasmon_eV": 11.09, "interband_onset_eV": null, "reflectance_percent": {"450 nm": 59, "550 nm": 59, "633 nm": 61, "650 nm": 62}, "permittivity_at_633_nm": {"ε1": -2.8, "ε2": 28}, "interband_ε2": {"0.5 eV": 50, "0.75 eV": 29, "1 eV": 35, "1.25 eV": 37, "1.5 eV": 33, "2 eV": 27, "3 eV": 22, "5 eV": 18}, "plasmonic_quality_−ε1/ε2_at_633_nm": 0.1, "colour_CIELAB": {"L*": 81, "a*": 1, "b*": 0, "C*": 1}, "sunlight_absorbed_by_an_opaque_piece_percent": 34, "daylight_through_a_10_nm_film_percent": 15, "width_of_hyperbolic_range_eV": 0.0, "absorption_of_a_small_sphere_in_water_um2_per_um3": {"400 to 700 nm": 10, "700 to 1350 nm": 3.8}, "mean_interband_ε2_from_800_to_2500_nm": 34}, "ground_state": {"method": "r²SCAN", "program": "dft", "energy_above_hull_meV_per_atom": 22, "magnetic_order": "none"}, "notes_on_the_results": {"notes": ["The free electrons' plasma energy is 7.05 eV (7.2 along a, 7.1 along b and 6.8 along c). The mean ε₁ first rises through zero at 2.12 eV, but with an ε₂ of 27 that is too damped to count as a plasmon. The lowest zero that is sharp, or has little loss, is the plasmon at 11.09 eV.", "Up to 8 eV, the mean ε₂ of the transitions between bands has a local peak of 37 at 1.2 eV. It is already over 1 at 0.3 eV, the lowest energy that is looked at, so no onset is given. A clear window, in which it stays under 1 just above the plasmon, is looked for only where the plasmon lies under 5 eV.", "At 633 nm, depending on the polarisation, it reflects 62% along a, 60% along b and 60% along c, a contrast of 3 points by the unrounded values.", "The absorption of a small sphere of it in water has no strong, clear peak between 0.5 and 5 eV, but rises to 26 μm² per μm³ by 5 eV. The sphere's plasmon needs ε₁ near −3.5 and a small ε₂.", "From 2.07 eV to 2.56 eV, ε₁ is negative for one polarisation and positive for another, and that is the widest of several such stretches. But to count as hyperbolic it has to be larger in size than ε₂ in both, and no such range is 0.05 eV wide. Within that stretch it comes nearest at 2.34 eV, where ε is −1.9 + 29i along a, 1.9 + 28i along b and 1.7 + 27i along c."]}, "run_times": {"this_property": ["r²SCAN single point with independent-particle optics (8 atoms, 490 k-points, 245-point k-mesh for the optics, 138 bands, k·p interpolation between the k-points): 89 s on 4 vCPUs (AMD EPYC)."]}}